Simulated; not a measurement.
{"formula": "CaCo3Si2", "space_group": "P6/mmm", "property": "surface energy and work function", "of": {"face": "(1 1 -2 1)", "termination": "half a plane of Co, with CaCo2Si2 at 1.04 Å beneath it as cut"}, "method": {"name": "r²SCAN on a slab", "program": "dft"}, "notes": ["The cut leaves half of one plane on each side, and a face that ends in a whole plane can have very different values.", "The slab is bare and stoichiometric. A learned potential (PET-OMat) chose its cut and starting positions, from which r²SCAN relaxed it, with its middle held.", "The remaining notes are on the crystal's structure and ground state.", "r²SCAN puts the magnetic metals Cr, Fe and Co too low in energy beside many of their compounds, so one that has been made can seem unstable, most of all where that element is among its competing phases.", "r²SCAN can give a metal moments that are too large, or that the real one lacks, and can choose the wrong order."], "caution": "Some of these results are doubtful; see the notes after them.", "structure": {"cell": {"a": 5.172, "c": 3.512}, "sites": [["Ca", "1a", 0, 0, 0], ["Co", "3g", 0.5, 0, 0.5], ["Si", "2c", "1/3", "2/3", 0]], "relaxed_in": "r²SCAN", "starting_structure": "a calculated one from the Alexandria database", "slab": {"atoms": 60, "thickness_A": 10.4, "surface_cell": {"a": 8.74, "b": 8.92, "gamma": 89.5}}}, "values": {"surface_energy_J_per_m2": null, "work_function_eV": null}, "ground_state": {"method": "r²SCAN", "program": "dft", "energy_above_hull_meV_per_atom": 86, "magnetic_order": "antiferromagnetic"}, "notes_on_the_results": {"notes": ["The slab, or the cell that it's set against, may not have kept the crystal's state of spins and orbitals. So its figures are unreliable, and none is given as a value.", "The cut breaks 20.5 Ca–Co (3.11 to 3.14 Å), 15.4 Co–Si (2.30 to 2.31 Å), 10.3 Ca–Si (2.97 to 3.02 Å), 10.3 Co–Co (2.56 to 2.60 Å) and 2.6 Ca–Ca (3.51 Å) bonds per nm², for the two new faces together.", "The remaining notes are on the crystal's structure and ground state.", "In its magnetic order, a distortion strains the crystal by up to 0.9%, which is averaged out in the structure that is given."], "on_the_method": {"known_error": "None applies, since it gives no value."}}, "run_times": {"this_property": ["The learned potential PET-OMat, first guess at the structure, which DFT may not use (12 atoms): 7 s on 4 vCPUs (AMD EPYC).", "The learned potential PET-OMat, screening and relaxations of candidate slabs, 3 runs (at most 96 atoms): from 1.9 min (1 face) to 5.8 min (11 faces) on 16 vCPUs, summing to 9.8 min.", "r²SCAN relaxation in a fixed cell, 6 runs (spin-polarised, cell with vacuum): from 2.0 min (36 atoms, 48 k-points, 5 steps) to 21 min (60 atoms, 25 k-points, 7 steps) on 16 vCPUs, summing to 53 min.", "r²SCAN single point, 10 runs (spin-polarised): from 62 s (12 atoms, 1,210 k-points) to 14 min (60 atoms, 49 k-points, cell with vacuum) on 16 vCPUs, summing to 48 min.", "Together these used 30 vCPU-hours.", "These runs were for 6 cuts of its faces together."]}}